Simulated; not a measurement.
{"formula": "KTi3Bi5", "space_group": "P6/mmm", "property": "relaxed structure and formation energy", "method": {"name": "r²SCAN+rVV10", "program": "dft"}, "notes": ["A learned potential took the relaxation's first steps, and DFT finished it. No distortion of lower symmetry was looked for, except any that an order of spins or orbitals brings, so the crystal may be unstable against one.", "The values with spin–orbit coupling rest on a further run, with no atom moved. All the others leave it out. In our tests on four compounds of Pb, formation energies lay 0.12 eV per atom below measured enthalpies on average without the coupling, and 0.03 below with it.", "The hull is built from a list of measured and predicted phases of these elements, in the same method. Most of those were relaxed by a learned potential and then loosely by DFT, which in a few left the potential's cell as it was.", "In our tests the cohesive energies of 22 transition metals missed by 0.4 eV per atom on average, and a compound carries its elements' errors in proportion.", "Without spin–orbit coupling, which lowers free atoms of Tl, Pb, Bi and Po, the cohesive energy is too high.", "The states at the Fermi level are averaged over about 0.1 eV.", "A label such as Bi1 counts that element's sites, in the structure's order.", "Our list of phases has no other structure of this formula, so none was compared."], "values": {"formation_energy_eV_per_atom": -0.34, "energy_above_hull_meV_per_atom": 0, "cohesive_energy_eV_per_atom": 3.5, "band_gap_eV": 0.0, "states_at_fermi_level_per_eV_per_atom": 0.5, "unenhanced_sommerfeld_coefficient_mJ_per_K2_per_mol_of_atoms": 1.17, "density_g_per_cm3": 7.79, "volume_Å3_per_atom": 29.07, "magnetic_order": "none", "formation_energy_with_spin_orbit_eV_per_atom": -0.32, "band_gap_with_spin_orbit_eV": 0.0, "states_at_fermi_level_with_spin_orbit_per_eV_per_atom": 0.58, "dimensions_of_bonding": 3, "is_polar": false, "nearest_neighbours_Å": {"Ti–Bi": 2.88, "Ti–Ti": 2.88, "K–Bi": 3.94}, "neighbours": {"K": "12 Bi at 3.94 Å [2 more Bi at 4.56 Å]", "Ti": "4 Ti at 2.88 Å and 6 Bi (2 at 2.88 and 4 at 2.96 Å)", "Bi1": "6 Ti at 2.88 Å", "Bi2": "3 Ti at 2.96 Å, 3 Bi at 3.32 Å and 3 K at 3.94 Å"}, "lowest_mixture_of_other_formulas": [{"formula": "KTi3Bi4", "space_group": "Fmmm", "share_of_atoms": 0.889, "formation_energy_eV_per_atom": -0.371, "structure_is_by_analogy": true}, {"formula": "Bi", "share_of_atoms": 0.111}], "energy_above_that_mixture_meV_per_atom": -11}, "structure": {"cell": {"a": 5.753, "c": 9.129}, "sites": [["K", "1a", 0, 0, 0], ["Ti", "3g", 0.5, 0, 0.5], ["Bi", "1b", 0, 0, 0.5], ["Bi", "4h", "1/3", "2/3", 0.2318]], "relaxed_in": "r²SCAN+rVV10", "before_relaxation": {"source": "a calculated one from the Open Quantum Materials Database", "space_group": "P6/mmm", "cell": {"a": 5.787, "c": 9.308}, "sites": [["K", "1a", 0, 0, 0], ["Ti", "3g", 0.5, 0, 0.5], ["Bi", "1b", 0, 0, 0.5], ["Bi", "4h", "1/3", "2/3", 0.235]]}}, "notes_on_the_results": {"notes": ["The formation energy is relative to bcc K, ω-Ti (lower in r²SCAN+rVV10 than its usual form) and rhombohedral Bi.", "The relaxed crystal is itself among the listed phases, one from OQMD.", "No lower state came from starting with parallel or opposed spins."], "on_the_method": {"known_error": "On compounds with a large volume per atom in our tests, it missed measured formation enthalpies by 0.06 eV per atom and volumes by 1.7% on average. Its competing phases and elements may have used any of our builds. Put on one zero, their energies agreed within 0.13 meV per atom in nine of ten, but about one magnetic run in fifty ended in another state."}}, "run_times": {"relaxation_and_ground_state": ["The learned potential PET-MAD, first guess at the structure, which DFT may not use (9 atoms): 16 s on 4 vCPUs (AMD EPYC).", "r²SCAN+rVV10 single point, 10 runs: from 7 s (9 atoms, 48 k-points, spin-polarised) to 51 s (18 atoms, 72 k-points, spin-polarised, light settings) on 4 vCPUs, summing to 3.1 min.", "r²SCAN+rVV10 relaxation (9 atoms, 196 k-points, 6 steps): 14 s on 4 vCPUs (AMD EPYC 9R45).", "r²SCAN+rVV10 single point with band energies (9 atoms, 245 k-points, bands at 95 k-points): 15 s on 4 vCPUs (Intel Xeon 6975P-C).", "r²SCAN+rVV10 single point with density of states (9 atoms, 100 k-points, 800-point k-mesh for the density of states): 10 s on 4 vCPUs (AMD EPYC 9R45).", "r²SCAN+rVV10+SOC single point with density of states (9 atoms, 100 k-points, 800-point k-mesh for the density of states): 50 s on 4 vCPUs (Intel Xeon 6975P-C).", "Together these used 19 vCPU-minutes."]}}